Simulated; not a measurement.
{"formula": "Al(SO4)(OH)·3H2O", "space_group": "P-1", "property": "orbital make-up of the electronic states", "method": {"name": "r²SCAN+rVV10, with Löwdin's projections of the states", "program": "our DFT code", "known_error": "In our tests on 61 crystals, our DFT code and VASP agreed within 0.05 eV on a centre and 1 point on a share nine times in ten, but another choice of orbitals often changes a share by 10 to 60% of itself, and typically moves a centre by 0.1 eV, or by 0.3 for an early metal's d and 0.7 for a metal's p."}, "notes": ["Our DFT code projects the states on free atoms' orbitals, made orthogonal by Löwdin's method, and our own script averages over energy, so counts and shares are approximate.", "A shell's centre is the mean energy of the middle 80% of its filled states, over all its element's atoms, and its marks are the means around their 10% and 90% points. Its count includes its share of the bonds, so a formally empty shell has one too.", "What a shell has below the lowest energy that is counted, as in the 2s bands of N, O and F, is left out, so its count can be short.", "Energies are from the valence-band top, and states are counted down to −12 eV. A shell may have gaps between its marks, so its centre is a mean and needn't be a level. Weight in a distant band can pull a mark far out, and the centre too.", "The shares of the highest filled and the lowest empty state are means over any states that are degenerate with them. Those within 0.3 eV can differ, since a flatter band nearby can outweigh that state.", "The remaining notes are on the crystal's structure and ground state.", "In a crystal of molecules, the gap in r²SCAN+rVV10 was typically 35 to 45% narrower than by G₀W₀ in our tests."], "caution": "Some of these results are doubtful; see the notes after them.", "structure": {"cell": {"a": 5.483, "b": 7.445, "c": 7.641, "alpha": 73.49, "beta": 86.25, "gamma": 75.16}, "sites": [["Al", "2i", 0.1128, 0.1274, 0.3513], ["H", "2i", 0.1142, 0.793, 0.9445], ["H", "2i", 0.1519, 0.254, 0.0074], ["H", "2i", 0.1662, 0.5214, 0.6898], ["H", "2i", 0.174, 0.6399, 0.4801], ["H", "2i", 0.1797, 0.0803, 0.6857], ["H", "2i", 0.3692, 0.3835, 0.3131], ["H", "2i", 0.4433, 0.8328, 0.6494], ["S", "2i", 0.4213, 0.7778, 0.1969], ["O", "2i", 0.0244, 0.2442, 0.1046], ["O", "2i", 0.106, 0.6496, 0.6016], ["O", "2i", 0.1482, 0.0068, 0.6071], ["O", "2i", 0.3001, 0.2922, 0.8012], ["O", "2i", 0.3048, 0.6161, 0.2894], ["O", "2i", 0.3246, 0.8685, 0.0108], ["O", "2i", 0.3595, 0.9186, 0.3081], ["O", "2i", 0.3817, 0.2452, 0.3291]], "relaxed_in": "r²SCAN+rVV10", "starting_structure": "a calculated one from the Open Quantum Materials Database"}, "values": {"filled_shells": {"Al 3p": {"electrons_per_atom": 0.7, "centre_eV": -4.99, "lower_mark_eV": -8.0, "upper_mark_eV": -2.4}, "H 1s": {"electrons_per_atom": 0.4, "centre_eV": -6.88, "lower_mark_eV": -8.2, "upper_mark_eV": -4.4}, "S 3p": {"electrons_per_atom": 1.2, "centre_eV": -5.79, "lower_mark_eV": -7.6, "upper_mark_eV": -3.4}, "O 2p": {"electrons_per_atom": 5.0, "centre_eV": -3.22, "lower_mark_eV": -7.4, "upper_mark_eV": -0.4}}, "shares_within_0.3_eV_of_the_valence_band_top_percent": {"O 2p": 99, "the rest": 1}, "shares_within_0.3_eV_of_the_conduction_band_bottom_percent": {"H 1s": 43, "O 2p": 3, "Al 3p": 2, "S 3p": 1, "the rest": 51}, "shares_of_the_highest_filled_state_percent": {"O 2p": 99, "the rest": 1}, "shares_of_the_lowest_empty_state_percent": {"H 1s": 45, "O 2p": 2, "the rest": 52}}, "ground_state": {"method": "r²SCAN+rVV10", "program": "our DFT code", "energy_above_hull_meV_per_atom": 0, "magnetic_order": "none"}, "notes_on_the_results": {"notes": ["The rest of the states lies in shells that aren't named, such as most elements' outer s, or in no orbital, as between the atoms. At the conduction-band bottom it is so large that the named shells are a poor description."]}, "run_times": {"this_property": ["Our DFT code, r²SCAN+rVV10 single point with density of states (34 atoms, 80 k-points, 704-point k-mesh for the density of states): 97 s on 16 vCPUs (Intel Xeon)."]}}